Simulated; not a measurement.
{"formula": "LiTaIrGa", "space_group": "F-43m", "property": "band gap", "method": {"name": "HSE06, without phonons or spin–orbit coupling, but for the values that name the coupling", "program": "dft", "known_error": "In our tests on nine compounds of Pd, Pt or Ir without moments, none an oxide, fluoride or chloride, HSE06 missed the measured gap by 0.3 eV on average, either way."}, "notes": ["In our tests on eight semiconductors of Ru or Ir, HSE06's gaps were 0.3 eV wider than measured on average, and r²SCAN's were the nearer in six.", "The change that spin–orbit coupling makes to the gap is from HSE06 made self-consistent with it."], "structure": {"cell": {"a": 6.117}, "sites": [["Li", "4a", 0, 0, 0], ["Ta", "4c", 0.25, 0.25, 0.25], ["Ir", "4b", 0.5, 0.5, 0.5], ["Ga", "4d", 0.75, 0.75, 0.75]], "relaxed_in": "r²SCAN", "starting_structure": "a calculated one from the Open Quantum Materials Database"}, "values": {"band_gap_eV": 1.45, "gap_type": "indirect", "valence_top_at": "W", "conduction_bottom_at": "X", "least_direct_gap_eV": 2.09, "least_direct_gap_at": "W", "band_gap_with_spin_orbit_eV": 1.39, "least_direct_gap_with_spin_orbit_eV": 1.99}, "ground_state": {"method": "r²SCAN", "program": "dft", "energy_above_hull_meV_per_atom": 0, "band_gap_eV": 1.06, "band_gap_with_spin_orbit_eV": 1.0, "magnetic_order": "none"}, "run_times": {"this_property": ["HSE06 single point with band energies (4 atoms, 7×7×7 k-mesh, bands at 4 k-points): 15 s on 16 vCPUs (Intel Xeon).", "HSE06 single point (4 atoms, 4×4×4 k-mesh): 3 s on 16 vCPUs (AMD EPYC).", "HSE06+SOC single point (4 atoms, 4×4×4 k-mesh): 15 s on 16 vCPUs (Intel Xeon).", "Together these used 8.8 vCPU-minutes."]}}